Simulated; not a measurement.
{"step": "Al(N(CH3)3)* → Al* + N(CH3)3*", "face": "Mo(110)", "about": "Part of a network of reactions for the thermal atomic layer deposition of Mo on itself. The slab was cut from the crystal at rev-vdW-DF2's lattice (a = 3.149 Å), and is 6.7 Å thick, with its lowest 50% of atoms held. In rev-vdW-DF2's tests of this slab with Cl, CO and an adatom, a finer k-mesh than the energies' moved an energy of adsorption by up to 0.03 eV (1.5%), a wider cell (where the site was the same) by 0.02 eV (0.8%), and more held layers by 0.02 eV (0.9%), where the percentages are of those energies' mean size. ", "method": "Plane-wave PAW DFT in our DFT code. rev-vdW-DF2 made the structures and vibrations, from starts that learned potentials proposed, and r²SCAN+rVV10, optB88-vdW and RPBE are single points on those structures. optB88-vdW is close kin to rev-vdW-DF2, so their agreement shows little, and RPBE has no dispersion, so it binds large fragments too weakly. A star marks what is adsorbed. Each fragment is alone in its cell on a clean face, where a film that grows is crowded and rough. Energies are electronic, with no zero-point energy unless they say so. The slab is Mo64, with its lowest 32 atoms held, in a cell of 1.12 nm² by 25 Å, with a dipole correction. Its k-mesh is 2×2 shifted for structures and 3×3 for energies, which are extrapolated from a Gaussian smearing of 0.2 eV. Each energy had a search for lower electronic states. rev-vdW-DF2's also tested for a magnet, and the other methods have spin only where it found one. Wavenumbers are with the slab held still, so by the reduced mass the stretch of a bond to one of its atoms is too low, by up to about half where that atom is much the lighter. Reactants and products are each at their lowest found, and apart, from runs that aren't among those timed here. Atoms count as bonded within 1.22 times the sum of their covalent radii plus 0.1 Å, and hollows of different stacking aren't told apart.", "search": "The learned potential PET-MAD began 18 scans and 40 guesses with the bonds half made, and refined the lowest, which it also tried at 24 other places. Another learned potential climbed from 32 copies of the lowest tops. DFT tried 4 of the lowest paths, and a lower one may exist. Moves between sites and conformers are taken to be faster than the step. One calculator jumped between all these structures, which is the likely cause of any warning on its trajectory's energy.", "known_errors": ["Against 15 barriers of small molecules on Ru, Rh, Ir and NiAl, derived from measurements (three are those of functionals that match molecular beams, one of them RPBE), the mean absolute error was 0.41 eV (46% of the mean size) in rev-vdW-DF2, 0.50 (55%) in r²SCAN+rVV10, 0.35 (39%) in optB88-vdW and 0.16 (18%) in RPBE. On average rev-vdW-DF2 put the 7 from the gas 0.56 eV (77%) too low, the 5 splittings on the surface 0.29 eV (31%) too low and the 3 recombinations 0.28 eV (22%) too high. In rev-vdW-DF2, 29 differences between them of over 0.2 eV (0.87 on average) were 58% off, and 86% had the right sign. So rev-vdW-DF2 missed our pass mark (0.2 eV and 25%, with differences under 50% off and 85% right in sign). RPBE met it. Trends between faces are barely tested. No measured case had a halogen, a precursor or a large ligand, or was on Mo or a silicide.", "In all 26 whole reactions that were checked against tabulated enthalpies (of metal halides, carbonyls and RuO₄), all four methods put the way from the gaseous precursor to the film too far uphill, by a mean 1.6 to 1.9 eV a molecule (47% to 57% of the mean size). Their spread doesn't show this error, and how it's shared among the steps is unknown.", "A random 162 steps were searched again on PET-MAD alone, about three times as hard and from another seed. In rev-vdW-DF2 its top was over 0.1 eV lower (about 14% of a typical barrier) in 24, and that much higher in 11. Only 10 of the lower ones were converged saddles that lead to the products, and those were at most 0.5 eV lower.", "As a test of the program alone, VASP made r²SCAN+rVV10 single points on the same structures for 1099 steps of smaller fragments without spin. Its barriers differed from our DFT code's by a mean 0.004 eV (0.6% of their mean size), and by at most 0.03."], "outcome": "The top is a saddle that was converged on DFT's forces, with a negative curvature along its mode. DFT relaxations from its two sides gave the structures before and after it. Those could stop at 0.05 eV/Å, so either may be a shelf and no true minimum.", "top_above_the_reactants_eV": {"rev-vdW-DF2": 0.94, "r²SCAN+rVV10": 1.09, "optB88-vdW": 0.91, "RPBE": 1.05, "range": "0.18 eV, 18% of their mean size (0.18 eV without RPBE)"}, "reaction_energy_eV": {"rev-vdW-DF2": 0.26, "r²SCAN+rVV10": 0.34, "optB88-vdW": 0.24, "RPBE": 0.74, "range": "0.50 eV, 127% of their mean size (0.10 eV without RPBE)", "signs": "agree"}, "rates": {"about": "By transition-state theory, at kT/h over the highest in free energy of the top and the two sides, with no tunnelling, diffusion or count of equivalent paths. Where two fragments meet, a constant is per site, and is to be multiplied by both coverages. The adsorbate's atoms vibrate harmonically on a rigid slab, with imaginary modes and those under 50 cm⁻¹ raised to that, which understates the entropy of what is loosely bound.", "°C": [200, 300, 400], "forward": {"rev-vdW-DF2_zero_point_change_to_the_top_eV": -0.08, "rev-vdW-DF2_prefactor_over_the_top_at_300_°C_per_s": "8.5e+12", "log10_rate_constant_per_s": {"rev-vdW-DF2": [3.7, 5.3, 6.5], "r²SCAN+rVV10": [2.0, 4.0, 5.3], "optB88-vdW": [4.0, 5.6, 6.7], "RPBE": [2.5, 4.4, 5.7], "range": [2.0, 1.6, 1.4], "range_without_RPBE": [2.0, 1.6, 1.4]}}, "backward": {"rev-vdW-DF2_zero_point_change_to_the_top_eV": -0.04, "rev-vdW-DF2_prefactor_over_the_top_at_300_°C_per_s": "1.7e+13", "log10_rate_constant_per_s": {"rev-vdW-DF2": [6.3, 7.6, 8.5], "r²SCAN+rVV10": [5.5, 6.9, 7.9], "optB88-vdW": [6.4, 7.7, 8.5], "RPBE": [10.2, 10.8, 11.2], "range": [4.7, 3.9, 3.3], "range_without_RPBE": [0.9, 0.8, 0.6]}}}, "in_rev-vdW-DF2": {"apart": {"Al(N(CH3)3)*": "Al to 4 Mo", "Al*": "Al to 4 Mo", "N(CH3)3*": "N to 1 Mo"}, "along_the_path": {"before": {"eV_against_the_top_on_the_structures_mesh": -0.96, "parting_Al1–N6_Å": 2.05, "bonded": "Al to 4 Mo"}, "top": {"eV_against_the_top_on_the_structures_mesh": 0.0, "parting_Al1–N6_Å": 3.19, "bonded": "Al to 4 Mo"}, "after": {"eV_against_the_top_on_the_structures_mesh": -0.12, "parting_Al1–N6_Å": 3.58, "bonded": "Al to 4 Mo; N to 1 Mo"}}, "at_the_top": {"bonds_to_the_slab_Å": {"Al1–Mo(s)": [2.55, 2.55, 2.87, 2.92]}, "own_bonds_Å": {"C2–N6": 1.46, "N6–C7": 1.46, "N6–C11": 1.46}, "bader_charge_e": 0.5, "bader_charges_e": {"Al1": 0.54, "C2": 0.31, "N6": -0.97, "C7": 0.32, "C11": 0.32}, "work_function_eV": {"clean": 4.84, "with_it": 4.0}, "d_band_centre_of_the_bonded_atoms_when_clean_eV": -0.21, "largest_move_of_a_slab_atom_Å": 0.08, "wavenumbers_cm-1": "58i 37 52 60 90 119 126 206 267 281 293 296 383 412 416 812 1014 1016 1025 1070 1072 1159 1243 1252 1374 1378 1406 1411 1415 1423 1436 1442 1454 2830 2832 2841 2904 2907 2946 2992 2994 2995", "structure_Å": "Al1 0.00 0.00 1.94; C2 -1.48 1.06 4.59; H3 -0.46 1.46 4.52; H4 -1.43 -0.04 4.53; H5 -1.89 1.33 5.58; N6 -2.29 1.58 3.50; C7 -3.64 1.02 3.56; H8 -4.14 1.25 4.52; H9 -4.26 1.44 2.74; H10 -3.60 -0.07 3.42; C11 -2.33 3.04 3.55; H12 -1.31 3.44 3.42; H13 -2.75 3.41 4.51; H14 -2.97 3.42 2.73; Mo(s) -0.93 -1.36 -0.01; Mo(s) -1.79 1.27 0.08; Mo(s) 1.83 -1.30 0.06; Mo(s) 0.97 1.33 -0.01"}}, "run_times": ["a search for a fragment's poses with the learned potential PET-MAD (78 atoms): 334 s on 16 vCPUs (AMD EPYC).", "a search for a step's saddles with the learned potential PET-MAD (78 atoms): 743 s on 16 vCPUs (AMD EPYC).", "rev-vdW-DF2 search for a saddle and its ends in our DFT code, with the learned potential PET-MAD choosing the steps, 2 runs (78 atoms): 1,165 to 1,214 s each on 16 vCPUs (AMD EPYC, Intel Xeon).", "rev-vdW-DF2 relaxation of a slab in our DFT code (64 atoms): 29 s on 16 vCPUs (AMD EPYC).", "rev-vdW-DF2 single point on a slab in our DFT code, with a search for lower electronic states, 3 runs (64 to 78 atoms): 20 to 281 s each on 16 vCPUs (AMD EPYC).", "r²SCAN+rVV10 single point on a slab in our DFT code, with a search for lower electronic states, 2 runs (64 to 78 atoms): 166 to 297 s each on 16 vCPUs (AMD EPYC).", "optB88-vdW single point on a slab in our DFT code, with a search for lower electronic states, 2 runs (64 to 78 atoms): 41 to 70 s each on 16 vCPUs (AMD EPYC).", "RPBE single point on a slab in our DFT code, with a search for lower electronic states, 2 runs (64 to 78 atoms): 45 to 84 s each on 16 vCPUs (AMD EPYC, Intel Xeon).", "searches for saddles and their ends with a learned potential, and not DFT (78 atoms): 23 s on one shared H100.", "rev-vdW-DF2 force constants of an adsorbate by finite differences in our DFT code, 3 runs (78 atoms): 336 to 717 s each on 16 vCPUs (AMD EPYC)."]}